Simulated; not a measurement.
{"series": "Hf0.5Zr0.5O2 with 1 uncompensated anion vacancy, in a cell of 32 formula units, as a (001) film", "what_changes": "the strain", "about": "These values are gathered from the members' own records, and the series may have further members that aren't given here. A pair of members is compared in the methods that have both. The methods disagree on it if two put it in opposite orders, each by more than any stated margin, and it's otherwise too close to tell if one is within that margin. Signs are counted likewise. A percentage is null where the mean size is within the margin. Agreement between methods doesn't show that they're right.", "quantities": [{"quantity": "the monoclinic (P2₁/c) phase's energy over that of the polar phase in the film's named orientation, in meV per formula unit", "methods_and_checks": ["DFT, from structures that the learned potential PET-MAD proposed. Each semilocal functional has its own relaxations, and any other method is a single point on those of r²SCAN+rVV10. A film is a bulk cell, strained from its own composition's stress-free polar phase. This phase takes its lowest orientation on that plane in r²SCAN+rVV10, while the polar one that it's set against isn't turned. The other methods mostly keep that orientation, which needn't be their lowest. The nearest checks against measurements follow, for r²SCAN+rVV10. The tetragonal phase's energy over the monoclinic's at 0 K, against the heats of that change in hot HfO2 and ZrO2: 28% too high on 2 values (mark 30%); the change is 98% off. This missed our marks. Whether the dopants with which one lab found a high remanent polarisation (Y, La, Sr, Ba, Nd, Sm and Er) favour polar over monoclinic HfO2, at 6.25%, more than those with a low one (Al, Ga, In, Mg, Co and Ni): 42 of 42 pairs go the right way. This met our marks. The order within either group wasn't tested. Which way HfO2's phases move with more Y, Sr, Ba, Mg or Ce, against experiment: 5 of 6 go the right way. This met our marks. The wrong one is Mg's."], "members": [{"member": "-2%", "r²SCAN+rVV10": -25.0, "r²SCAN": -40.4, "PBEsol": -40.4, "LDA": -28.1, "HSE06": -46.4}, {"member": "0%", "r²SCAN+rVV10": -28.9, "r²SCAN": -42.9, "PBEsol": -45.1, "LDA": -34.0, "HSE06": -50.3}, {"member": "2%", "r²SCAN+rVV10": -63.2, "r²SCAN": -81.1, "PBEsol": -80.4, "LDA": -68.7, "HSE06": -91.7}], "agreement": {"margin": 2.0, "all methods": {"on_each_member's_sign": {"agree": 3, "disagree": 0}, "on_each_pair's_order": {"agree": 3, "disagree": 0}}, "r²SCAN against r²SCAN+rVV10": {"on_each_member's_sign": {"agree": 3, "disagree": 0}, "on_each_pair's_order": {"agree": 3, "disagree": 0}, "mean_difference": -15.8, "mean_absolute_difference_as_percent_of_the_mean_size": 40.4, "mean_absolute_difference_in_changes_between_members_as_percent_of_their_mean_size": 10.2}, "PBEsol against r²SCAN+rVV10": {"on_each_member's_sign": {"agree": 3, "disagree": 0}, "on_each_pair's_order": {"agree": 3, "disagree": 0}, "mean_difference": -16.3, "mean_absolute_difference_as_percent_of_the_mean_size": 41.7, "mean_absolute_difference_in_changes_between_members_as_percent_of_their_mean_size": 4.7}, "LDA against r²SCAN+rVV10": {"on_each_member's_sign": {"agree": 3, "disagree": 0}, "on_each_pair's_order": {"agree": 3, "disagree": 0}, "mean_difference": -4.57, "mean_absolute_difference_as_percent_of_the_mean_size": 11.7, "mean_absolute_difference_in_changes_between_members_as_percent_of_their_mean_size": 6.3}, "HSE06 against r²SCAN+rVV10": {"on_each_member's_sign": {"agree": 3, "disagree": 0}, "on_each_pair's_order": {"agree": 3, "disagree": 0}, "mean_difference": -23.8, "mean_absolute_difference_as_percent_of_the_mean_size": 60.9, "mean_absolute_difference_in_changes_between_members_as_percent_of_their_mean_size": 18.6}}}, {"quantity": "the tetragonal (P4₂/nmc) phase's energy over that of the polar phase in the film's named orientation, in meV per formula unit", "methods_and_checks": ["DFT, from structures that the learned potential PET-MAD proposed. Each semilocal functional has its own relaxations, and any other method is a single point on those of r²SCAN+rVV10. A film is a bulk cell, strained from its own composition's stress-free polar phase. This phase takes its lowest orientation on that plane in r²SCAN+rVV10, while the polar one that it's set against isn't turned. The other methods mostly keep that orientation, which needn't be their lowest. The nearest checks against measurements follow, for r²SCAN+rVV10. The tetragonal phase's energy over the monoclinic's at 0 K, against the heats of that change in hot HfO2 and ZrO2: 28% too high on 2 values (mark 30%); the change is 98% off. This missed our marks. Whether the dopants with which one lab found a high remanent polarisation (Y, La, Sr, Ba, Nd, Sm and Er) favour polar over monoclinic HfO2, at 6.25%, more than those with a low one (Al, Ga, In, Mg, Co and Ni): 42 of 42 pairs go the right way. This met our marks. The order within either group wasn't tested. Which way HfO2's phases move with more Y, Sr, Ba, Mg or Ce, against experiment: 5 of 6 go the right way. This met our marks. The wrong one is Mg's."], "members": [{"member": "-2%", "r²SCAN+rVV10": 42.6, "r²SCAN": 45.4, "PBEsol": 39.5, "LDA": 26.7, "HSE06": 39.6}, {"member": "0%", "r²SCAN+rVV10": 56.6, "r²SCAN": 57.5, "PBEsol": 55.0, "LDA": 48.2, "HSE06": 55.9}, {"member": "2%", "note": "No value, as the tetragonal phase relaxed to a structure nearer to the monoclinic phase."}], "agreement": {"margin": 2.0, "all methods": {"on_each_member's_sign": {"agree": 2, "disagree": 0}, "on_each_pair's_order": {"agree": 1, "disagree": 0}}, "r²SCAN against r²SCAN+rVV10": {"on_each_member's_sign": {"agree": 2, "disagree": 0}, "on_each_pair's_order": {"agree": 1, "disagree": 0}, "mean_difference": 1.85, "mean_absolute_difference_as_percent_of_the_mean_size": 3.7, "mean_absolute_difference_in_changes_between_members_as_percent_of_their_mean_size": 13.6}, "PBEsol against r²SCAN+rVV10": {"on_each_member's_sign": {"agree": 2, "disagree": 0}, "on_each_pair's_order": {"agree": 1, "disagree": 0}, "mean_difference": -2.35, "mean_absolute_difference_as_percent_of_the_mean_size": 4.7, "mean_absolute_difference_in_changes_between_members_as_percent_of_their_mean_size": 10.7}, "LDA against r²SCAN+rVV10": {"on_each_member's_sign": {"agree": 2, "disagree": 0}, "on_each_pair's_order": {"agree": 1, "disagree": 0}, "mean_difference": -12.2, "mean_absolute_difference_as_percent_of_the_mean_size": 24.5, "mean_absolute_difference_in_changes_between_members_as_percent_of_their_mean_size": 53.6}, "HSE06 against r²SCAN+rVV10": {"on_each_member's_sign": {"agree": 2, "disagree": 0}, "on_each_pair's_order": {"agree": 1, "disagree": 0}, "mean_difference": -1.85, "mean_absolute_difference_as_percent_of_the_mean_size": 3.7, "mean_absolute_difference_in_changes_between_members_as_percent_of_their_mean_size": 16.4}}}, {"quantity": "the best-oriented polar phase's energy over that of the polar phase in the film's named orientation, in meV per formula unit", "methods_and_checks": ["DFT, from structures that the learned potential PET-MAD proposed. Each semilocal functional has its own relaxations, and any other method is a single point on those of r²SCAN+rVV10. A film is a bulk cell, strained from its own composition's stress-free polar phase. This phase takes its lowest orientation on that plane in r²SCAN+rVV10, while the polar one that it's set against isn't turned. The other methods mostly keep that orientation, which needn't be their lowest. The nearest checks against measurements follow, for r²SCAN+rVV10. The tetragonal phase's energy over the monoclinic's at 0 K, against the heats of that change in hot HfO2 and ZrO2: 28% too high on 2 values (mark 30%); the change is 98% off. This missed our marks. Whether the dopants with which one lab found a high remanent polarisation (Y, La, Sr, Ba, Nd, Sm and Er) favour polar over monoclinic HfO2, at 6.25%, more than those with a low one (Al, Ga, In, Mg, Co and Ni): 42 of 42 pairs go the right way. This met our marks. The order within either group wasn't tested. Which way HfO2's phases move with more Y, Sr, Ba, Mg or Ce, against experiment: 5 of 6 go the right way. This met our marks. The wrong one is Mg's."], "members": [{"member": "-2%", "r²SCAN+rVV10": -22.1, "r²SCAN": -21.4, "PBEsol": -21.3, "LDA": -22.6, "HSE06": -25.6}, {"member": "0%", "r²SCAN+rVV10": 0.0, "r²SCAN": 0.0, "PBEsol": 0.0, "LDA": 0.0, "HSE06": 0.0}, {"member": "2%", "r²SCAN+rVV10": -9.7, "r²SCAN": -10.2, "PBEsol": -8.5, "LDA": -7.5, "HSE06": -9.7}], "agreement": {"margin": 2.0, "all methods": {"on_each_member's_sign": {"agree": 2, "disagree": 0, "too_close_to_tell": 1}, "on_each_pair's_order": {"agree": 3, "disagree": 0}}, "r²SCAN against r²SCAN+rVV10": {"on_each_member's_sign": {"agree": 2, "disagree": 0, "too_close_to_tell": 1}, "on_each_pair's_order": {"agree": 3, "disagree": 0}, "mean_difference": 0.0667, "mean_absolute_difference_as_percent_of_the_mean_size": 3.8, "mean_absolute_difference_in_changes_between_members_as_percent_of_their_mean_size": 5.4}, "PBEsol against r²SCAN+rVV10": {"on_each_member's_sign": {"agree": 2, "disagree": 0, "too_close_to_tell": 1}, "on_each_pair's_order": {"agree": 3, "disagree": 0}, "mean_difference": 0.667, "mean_absolute_difference_as_percent_of_the_mean_size": 6.3, "mean_absolute_difference_in_changes_between_members_as_percent_of_their_mean_size": 5.4}, "LDA against r²SCAN+rVV10": {"on_each_member's_sign": {"agree": 2, "disagree": 0, "too_close_to_tell": 1}, "on_each_pair's_order": {"agree": 3, "disagree": 0}, "mean_difference": 0.567, "mean_absolute_difference_as_percent_of_the_mean_size": 8.5, "mean_absolute_difference_in_changes_between_members_as_percent_of_their_mean_size": 12.2}, "HSE06 against r²SCAN+rVV10": {"on_each_member's_sign": {"agree": 2, "disagree": 0, "too_close_to_tell": 1}, "on_each_pair's_order": {"agree": 3, "disagree": 0}, "mean_difference": -1.17, "mean_absolute_difference_as_percent_of_the_mean_size": 11.0, "mean_absolute_difference_in_changes_between_members_as_percent_of_their_mean_size": 15.8}}}, {"quantity": "the polar phase's gap, in eV", "methods_and_checks": ["DFT, from structures that the learned potential PET-MAD proposed. Each semilocal functional has its own relaxations, and any other method is a single point on those of r²SCAN+rVV10. A film is a bulk cell, strained from its own composition's stress-free polar phase. The gap counts a defect's level. The nearest checks against measurements follow. The HSE06 gap, against a film of Hf0.5Zr0.5O2: 6% too high on 1 value (mark 10%). This met our marks."], "members": [{"member": "-2%", "r²SCAN+rVV10": 1.84, "r²SCAN": 1.82, "PBEsol": 1.48, "LDA": 1.44, "HSE06": 2.49}, {"member": "0%", "r²SCAN+rVV10": 1.78, "r²SCAN": 1.76, "PBEsol": 1.43, "LDA": 1.4, "HSE06": 2.41}, {"member": "2%", "r²SCAN+rVV10": 1.69, "r²SCAN": 1.67, "PBEsol": 1.36, "LDA": 1.33, "HSE06": 2.32}], "agreement": {"margin": 0.03, "all methods": {"on_each_member's_sign": {"agree": 3, "disagree": 0}, "on_each_pair's_order": {"agree": 3, "disagree": 0}}, "r²SCAN against r²SCAN+rVV10": {"on_each_member's_sign": {"agree": 3, "disagree": 0}, "on_each_pair's_order": {"agree": 3, "disagree": 0}, "mean_difference": -0.02, "mean_absolute_difference_as_percent_of_the_mean_size": 1.1, "mean_absolute_difference_in_changes_between_members_as_percent_of_their_mean_size": 0.0}, "PBEsol against r²SCAN+rVV10": {"on_each_member's_sign": {"agree": 3, "disagree": 0}, "on_each_pair's_order": {"agree": 3, "disagree": 0}, "mean_difference": -0.347, "mean_absolute_difference_as_percent_of_the_mean_size": 19.6, "mean_absolute_difference_in_changes_between_members_as_percent_of_their_mean_size": 20.0}, "LDA against r²SCAN+rVV10": {"on_each_member's_sign": {"agree": 3, "disagree": 0}, "on_each_pair's_order": {"agree": 3, "disagree": 0}, "mean_difference": -0.38, "mean_absolute_difference_as_percent_of_the_mean_size": 21.5, "mean_absolute_difference_in_changes_between_members_as_percent_of_their_mean_size": 26.7}, "HSE06 against r²SCAN+rVV10": {"on_each_member's_sign": {"agree": 3, "disagree": 0}, "on_each_pair's_order": {"agree": 3, "disagree": 0}, "mean_difference": 0.637, "mean_absolute_difference_as_percent_of_the_mean_size": 36.0, "mean_absolute_difference_in_changes_between_members_as_percent_of_their_mean_size": 13.3}}}, {"quantity": "the barrier to uniform reversal by the tetragonal structure, in meV per formula unit", "methods_and_checks": ["DFT, from structures that the learned potential PET-MAD proposed. Each semilocal functional has its own relaxations, and any other method is a single point on those of r²SCAN+rVV10. A film is a bulk cell, strained from its own composition's stress-free polar phase. A barrier is its top over the starting state, so it leaves out the larger climb from any lower structure on the way. Barriers have no measured values. The nearest checks against measurements follow, for r²SCAN+rVV10. The steepest slope of a uniform reversal's energy against its polarisation, on the route where it's least, against the coercive fields along c of (111) HfO2 films with Ce, Y or Zr: 7.7 times as large on 5 values (mark 50%). This missed our marks. Films switch by nuclei and moving walls."], "members": [{"member": "-2%", "r²SCAN+rVV10": 63.1, "r²SCAN": 61.9, "PBEsol": 58.7, "LDA": 54.6, "HSE06": 57.6}, {"member": "0%", "note": "Its own record lists a doubt. In r²SCAN the band by the tetragonal structure settled on another way than in r²SCAN+rVV10, so its top (61.6 meV per formula unit) isn't counted as this route's barrier. In PBEsol the band by the tetragonal structure settled on another way than in r²SCAN+rVV10, so its top (61.2 meV per formula unit) isn't counted as this route's barrier.", "r²SCAN+rVV10": 63.3, "LDA": 60.2, "HSE06": 60.2}, {"member": "2%", "note": "No value, for a reason that its own record gives."}], "agreement": {"margin": 2.0, "all methods": {"on_each_member's_sign": {"agree": 2, "disagree": 0}, "on_each_pair's_order": {"agree": 0, "disagree": 0, "too_close_to_tell": 1}}, "LDA against r²SCAN+rVV10": {"on_each_member's_sign": {"agree": 2, "disagree": 0}, "on_each_pair's_order": {"agree": 0, "disagree": 0, "too_close_to_tell": 1}, "mean_difference": -5.8, "mean_absolute_difference_as_percent_of_the_mean_size": 9.2, "mean_absolute_difference_in_changes_between_members_as_percent_of_their_mean_size": null}, "HSE06 against r²SCAN+rVV10": {"on_each_member's_sign": {"agree": 2, "disagree": 0}, "on_each_pair's_order": {"agree": 0, "disagree": 0, "too_close_to_tell": 1}, "mean_difference": -4.3, "mean_absolute_difference_as_percent_of_the_mean_size": 6.8, "mean_absolute_difference_in_changes_between_members_as_percent_of_their_mean_size": null}}}, {"quantity": "the barrier to uniform reversal across the cation planes, in meV per formula unit", "methods_and_checks": ["DFT, from structures that the learned potential PET-MAD proposed. Each semilocal functional has its own relaxations, and any other method is a single point on those of r²SCAN+rVV10. A film is a bulk cell, strained from its own composition's stress-free polar phase. A barrier is its top over the starting state, so it leaves out the larger climb from any lower structure on the way. Barriers have no measured values. The nearest checks against measurements follow, for r²SCAN+rVV10. The steepest slope of a uniform reversal's energy against its polarisation, on the route where it's least, against the coercive fields along c of (111) HfO2 films with Ce, Y or Zr: 7.7 times as large on 5 values (mark 50%). This missed our marks. Films switch by nuclei and moving walls."], "members": [{"member": "-2%", "r²SCAN+rVV10": 123.2, "r²SCAN": 135.3, "PBEsol": 123.5, "LDA": 120.9, "HSE06": 149.1}, {"member": "0%", "r²SCAN+rVV10": 139.9, "r²SCAN": 155.1, "PBEsol": 143.0, "LDA": 135.9, "HSE06": 174.7}, {"member": "2%", "r²SCAN+rVV10": 137.9, "r²SCAN": 159.0, "PBEsol": 139.2, "LDA": 123.6, "HSE06": 179.6}], "agreement": {"margin": 2.0, "all methods": {"on_each_member's_sign": {"agree": 3, "disagree": 0}, "on_each_pair's_order": {"agree": 2, "disagree": 1}}, "r²SCAN against r²SCAN+rVV10": {"on_each_member's_sign": {"agree": 3, "disagree": 0}, "on_each_pair's_order": {"agree": 2, "disagree": 0, "too_close_to_tell": 1}, "mean_difference": 16.1, "mean_absolute_difference_as_percent_of_the_mean_size": 12.1, "mean_absolute_difference_in_changes_between_members_as_percent_of_their_mean_size": 53.9}, "PBEsol against r²SCAN+rVV10": {"on_each_member's_sign": {"agree": 3, "disagree": 0}, "on_each_pair's_order": {"agree": 2, "disagree": 0, "too_close_to_tell": 1}, "mean_difference": 1.57, "mean_absolute_difference_as_percent_of_the_mean_size": 1.2, "mean_absolute_difference_in_changes_between_members_as_percent_of_their_mean_size": 16.8}, "LDA against r²SCAN+rVV10": {"on_each_member's_sign": {"agree": 3, "disagree": 0}, "on_each_pair's_order": {"agree": 2, "disagree": 0, "too_close_to_tell": 1}, "mean_difference": -6.87, "mean_absolute_difference_as_percent_of_the_mean_size": 5.1, "mean_absolute_difference_in_changes_between_members_as_percent_of_their_mean_size": 71.9}, "HSE06 against r²SCAN+rVV10": {"on_each_member's_sign": {"agree": 3, "disagree": 0}, "on_each_pair's_order": {"agree": 2, "disagree": 0, "too_close_to_tell": 1}, "mean_difference": 34.1, "mean_absolute_difference_as_percent_of_the_mean_size": 25.5, "mean_absolute_difference_in_changes_between_members_as_percent_of_their_mean_size": 94.6}}}, {"quantity": "the barrier on the lowest free path found, in meV per formula unit", "methods_and_checks": ["DFT, from structures that the learned potential PET-MAD proposed. Each semilocal functional has its own relaxations, and any other method is a single point on those of r²SCAN+rVV10. A film is a bulk cell, strained from its own composition's stress-free polar phase. A barrier is its top over the starting state, so it leaves out the larger climb from any lower structure on the way. On a free path the rows of atoms needn't reverse in step, so its barrier depends on the cell's size. The main method is r²SCAN+rVV10. The other methods have only the saddle that is highest in the main one. Barriers have no measured values. The nearest checks against measurements follow, for r²SCAN+rVV10. The steepest slope of a uniform reversal's energy against its polarisation, on the route where it's least, against the coercive fields along c of (111) HfO2 films with Ce, Y or Zr: 7.7 times as large on 5 values (mark 50%). This missed our marks. Films switch by nuclei and moving walls."], "members": [{"member": "-2%", "note": "Its own record lists a doubt. In PBEsol no saddle was found near the free path's top, so it has no value there. In PET-MAD the free path passes through a structure 44 meV per formula unit below both polar states. The barrier that is given counts from the start, and the climb out of that structure is larger.", "r²SCAN+rVV10": 32.1, "r²SCAN": 32.1, "LDA": 32.7, "HSE06": 35.1}, {"member": "0%", "r²SCAN+rVV10": 35.8, "r²SCAN": 36.7, "PBEsol": 32.7, "LDA": 34.8, "HSE06": 39.4}, {"member": "2%", "note": "Its own record lists a doubt. In r²SCAN and PBEsol no saddle was found near the free path's top, so it has no value there. In PET-MAD the free path passes through a structure 75 meV per formula unit below both polar states. The barrier that is given counts from the start, and the climb out of that structure is larger. On the free path HSE06 has only a point at the r²SCAN+rVV10 top, and is much lower there. Its own top may lie elsewhere on that path and be higher. The free path's top lies at 0.43 eV a cell in PET-MAD and 0.80 in r²SCAN+rVV10, where an atom has moved 0.21 Å from the path. So the search is a poor guide here, and it wasn't tested that this saddle still joins the two states.", "r²SCAN+rVV10": 25.4, "LDA": 26.8, "HSE06": 2.9}], "agreement": {"margin": 2.0, "all methods": {"on_each_member's_sign": {"agree": 3, "disagree": 0}, "on_each_pair's_order": {"agree": 3, "disagree": 0}}, "LDA against r²SCAN+rVV10": {"on_each_member's_sign": {"agree": 3, "disagree": 0}, "on_each_pair's_order": {"agree": 3, "disagree": 0}, "mean_difference": 0.333, "mean_absolute_difference_as_percent_of_the_mean_size": 3.2, "mean_absolute_difference_in_changes_between_members_as_percent_of_their_mean_size": 23.1}, "HSE06 against r²SCAN+rVV10": {"on_each_member's_sign": {"agree": 3, "disagree": 0}, "on_each_pair's_order": {"agree": 3, "disagree": 0}, "mean_difference": -5.3, "mean_absolute_difference_as_percent_of_the_mean_size": 31.2, "mean_absolute_difference_in_changes_between_members_as_percent_of_their_mean_size": 251.0}, "r²SCAN against r²SCAN+rVV10": {"on_each_member's_sign": {"agree": 2, "disagree": 0}, "on_each_pair's_order": {"agree": 1, "disagree": 0}, "mean_difference": 0.45, "mean_absolute_difference_as_percent_of_the_mean_size": 1.3, "mean_absolute_difference_in_changes_between_members_as_percent_of_their_mean_size": 24.3}}}, {"quantity": "the polarisation that reverses by the tetragonal structure, in μC/cm²", "methods_and_checks": ["DFT, from structures that the learned potential PET-MAD proposed. Each semilocal functional has its own relaxations, and any other method is a single point on those of r²SCAN+rVV10. A film is a bulk cell, strained from its own composition's stress-free polar phase. The nearest checks against measurements follow, for r²SCAN+rVV10. The polarisation by the tetragonal route, against spontaneous ones inferred from Y-doped HfO2 films: 12% off on 3 values (mark 20%). This met our marks. That polarisation, against √3 times the remanent one of (111) HfO2 films with Ce, Y or Zr: 2.1 times as large on 5 values (mark 20%); the changes are 46% off; 2 of 2 go the right way. This missed our marks. A remanent value counts only the part of a film that is polar and switches."], "members": [{"member": "-2%", "r²SCAN+rVV10": 60.9, "r²SCAN": 59.3, "PBEsol": 61.2, "LDA": 62.8}, {"member": "0%", "r²SCAN+rVV10": 54.8, "r²SCAN": 52.7, "PBEsol": 55.4, "LDA": 57.7}, {"member": "2%", "r²SCAN+rVV10": 47.5, "r²SCAN": 44.5, "PBEsol": 48.4, "LDA": 52.2}], "agreement": {"margin": 0.3, "all methods": {"on_each_member's_sign": {"agree": 3, "disagree": 0}, "on_each_pair's_order": {"agree": 3, "disagree": 0}}, "r²SCAN against r²SCAN+rVV10": {"on_each_member's_sign": {"agree": 3, "disagree": 0}, "on_each_pair's_order": {"agree": 3, "disagree": 0}, "mean_difference": -2.23, "mean_absolute_difference_as_percent_of_the_mean_size": 4.1, "mean_absolute_difference_in_changes_between_members_as_percent_of_their_mean_size": 10.4}, "PBEsol against r²SCAN+rVV10": {"on_each_member's_sign": {"agree": 3, "disagree": 0}, "on_each_pair's_order": {"agree": 3, "disagree": 0}, "mean_difference": 0.6, "mean_absolute_difference_as_percent_of_the_mean_size": 1.1, "mean_absolute_difference_in_changes_between_members_as_percent_of_their_mean_size": 4.5}, "LDA against r²SCAN+rVV10": {"on_each_member's_sign": {"agree": 3, "disagree": 0}, "on_each_pair's_order": {"agree": 3, "disagree": 0}, "mean_difference": 3.17, "mean_absolute_difference_as_percent_of_the_mean_size": 5.8, "mean_absolute_difference_in_changes_between_members_as_percent_of_their_mean_size": 20.9}}}, {"quantity": "the polarisation that reverses across the cation planes, in μC/cm²", "methods_and_checks": ["DFT, from structures that the learned potential PET-MAD proposed. Each semilocal functional has its own relaxations, and any other method is a single point on those of r²SCAN+rVV10. A film is a bulk cell, strained from its own composition's stress-free polar phase. The nearest checks against measurements follow, for r²SCAN+rVV10. The polarisation by the tetragonal route, against spontaneous ones inferred from Y-doped HfO2 films: 12% off on 3 values (mark 20%). This met our marks. That polarisation, against √3 times the remanent one of (111) HfO2 films with Ce, Y or Zr: 2.1 times as large on 5 values (mark 20%); the changes are 46% off; 2 of 2 go the right way. This missed our marks. A remanent value counts only the part of a film that is polar and switches."], "members": [{"member": "-2%", "r²SCAN+rVV10": 65.3, "r²SCAN": 66.2, "PBEsol": 65.3, "LDA": 65.8}, {"member": "0%", "r²SCAN+rVV10": 66.4, "r²SCAN": 67.9, "PBEsol": 66.1, "LDA": 65.7}, {"member": "2%", "r²SCAN+rVV10": 68.9, "r²SCAN": 71.4, "PBEsol": 68.4, "LDA": 66.5}], "agreement": {"margin": 0.3, "all methods": {"on_each_member's_sign": {"agree": 3, "disagree": 0}, "on_each_pair's_order": {"agree": 2, "disagree": 0, "too_close_to_tell": 1}}, "r²SCAN against r²SCAN+rVV10": {"on_each_member's_sign": {"agree": 3, "disagree": 0}, "on_each_pair's_order": {"agree": 3, "disagree": 0}, "mean_difference": 1.63, "mean_absolute_difference_as_percent_of_the_mean_size": 2.4, "mean_absolute_difference_in_changes_between_members_as_percent_of_their_mean_size": 44.4}, "PBEsol against r²SCAN+rVV10": {"on_each_member's_sign": {"agree": 3, "disagree": 0}, "on_each_pair's_order": {"agree": 3, "disagree": 0}, "mean_difference": -0.267, "mean_absolute_difference_as_percent_of_the_mean_size": 0.4, "mean_absolute_difference_in_changes_between_members_as_percent_of_their_mean_size": 13.9}, "LDA against r²SCAN+rVV10": {"on_each_member's_sign": {"agree": 3, "disagree": 0}, "on_each_pair's_order": {"agree": 2, "disagree": 0, "too_close_to_tell": 1}, "mean_difference": -0.867, "mean_absolute_difference_as_percent_of_the_mean_size": 1.8, "mean_absolute_difference_in_changes_between_members_as_percent_of_their_mean_size": 80.6}}}]}